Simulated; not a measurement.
{"formula": "Cs2AgPbF6", "space_group": "Fm-3m", "property": "relaxed structure and formation energy", "method": {"name": "r²SCAN", "program": "dft", "known_error": "On oxides and halides in our tests, it missed measured formation enthalpies by 0.07 eV per atom and volumes by 1% on average. Its competing phases and elements may have used any of our builds. Put on one zero, their energies agreed within 0.13 meV per atom in nine of ten, but about one magnetic run in fifty ended in another state."}, "notes": ["A learned potential took the relaxation's first steps, and DFT finished it. No distortion of lower symmetry was looked for, except any that an order of spins or orbitals brings, so the crystal may be unstable against one.", "The values with spin–orbit coupling rest on a further run, with no atom moved. All the others leave it out. In our tests on four compounds of Pb, formation energies lay 0.12 eV per atom below measured enthalpies on average without the coupling, and 0.03 below with it.", "The hull is built from a list of measured and predicted phases of these elements, in the same method. Most of those were relaxed by a learned potential and then loosely by DFT, which in a few left the potential's cell as it was.", "In our tests the cohesive energies of 22 transition metals missed by 0.4 eV per atom on average, and a compound carries its elements' errors in proportion.", "Without spin–orbit coupling, which lowers free atoms of Tl, Pb, Bi and Po, the cohesive energy is too high.", "The states at the Fermi level are averaged over about 0.1 eV.", "The formation energy is relative to bcc Cs, fcc Ag, fcc Pb and F₂ molecules.", "Our list of phases has no other structure of this formula, so none was compared."], "caution": "Some of these results are doubtful; see the notes after them.", "values": {"formation_energy_eV_per_atom": -2.397, "energy_above_hull_meV_per_atom": 6, "cohesive_energy_eV_per_atom": 3.63, "band_gap_eV": 0.0, "states_at_fermi_level_per_eV_per_atom": 0.16, "unenhanced_sommerfeld_coefficient_mJ_per_K2_per_mol_of_atoms": 0.37, "density_g_per_cm3": 5.9, "volume_Å3_per_atom": 19.57, "magnetic_order": "none", "formation_energy_with_spin_orbit_eV_per_atom": -2.363, "band_gap_with_spin_orbit_eV": 0.0, "states_at_fermi_level_with_spin_orbit_per_eV_per_atom": 0.16, "dimensions_of_bonding": 3, "is_polar": false, "nearest_neighbours_Å": {"Ag–F": 2.3, "Pb–F": 2.31, "Cs–F": 3.26}, "neighbours": {"Cs": "12 F at 3.26 Å [CsF₁₂ cuboctahedron]", "Ag": "6 F at 2.30 Å [AgF₆ octahedron]", "Pb": "6 F at 2.31 Å [PbF₆ octahedron]", "F": "1 Ag at 2.30 Å, 1 Pb at 2.31 Å (Ag–F–Pb 180°) and 4 Cs at 3.26 Å"}, "shortest_distances_of_other_pairs_Å": {"Cs–Ag": 3.99, "Cs–Pb": 3.99}, "lowest_mixture_of_other_formulas": [{"formula": "Cs2PbF6", "space_group": "P-3m1", "share_of_atoms": 0.54, "formation_energy_eV_per_atom": -2.656, "structure_is_by_analogy": true}, {"formula": "CsPbF3", "space_group": "Pnma", "share_of_atoms": 0.2, "formation_energy_eV_per_atom": -2.709, "structure_is_by_analogy": true}, {"formula": "Cs2AgF4", "space_group": "Cmce", "share_of_atoms": 0.14, "formation_energy_eV_per_atom": -2.323, "structure_is_from": "the Materials Project"}, {"formula": "Ag2F", "space_group": "P-3m1", "share_of_atoms": 0.12, "formation_energy_eV_per_atom": -0.847, "structure_is_from": "the Materials Project"}], "energy_above_that_mixture_meV_per_atom": 6}, "structure": {"cell": {"a": 9.216}, "sites": [["Cs", "8c", 0.25, 0.25, 0.25], ["Ag", "4a", 0, 0, 0], ["Pb", "4b", 0.5, 0.5, 0.5], ["F", "24e", 0.2495, 0, 0]], "relaxed_in": "r²SCAN", "before_relaxation": {"source": "a calculated one from the Open Quantum Materials Database", "space_group": "P2_1/c", "cell": {"a": 6.448, "b": 6.448, "c": 11.171, "beta": 125.02}, "sites": [["Cs", "4e", 0.2489, 0.0025, 0.7499], ["Ag", "2a", 0, 0, 0], ["Pb", "2d", 0.5, 0, 0.5], ["F", "4e", 0.2329, 0.2428, 0.4933], ["F", "4e", 0.2508, 0.7395, 0.4938], ["F", "4e", 0.2619, 0.0001, 0.2492]]}}, "notes_on_the_results": {"notes": ["The crystal's relaxation began in space group P2_1/c with 20 atoms in the primitive cell, and ended within 0.03 Å of the higher symmetry of space group Fm-3m.", "Through its 6 F, Ag shares corners with 6 Pb. Through its 6 F, Pb shares corners with 6 Ag. That count leaves out Cs.", "No lower state came from starting with parallel or opposed spins.", "In our runs, under 1% of the halogen-rich crystals that began from a measured structure were metals without moments. So the real crystal may distort, split its valences or take moments, and have a gap, though HSE06 seldom opened one in such a metal's own structure."]}, "run_times": {"relaxation_and_ground_state": ["The learned potential PET-MAD, first guess at the structure, which DFT may not use (20 atoms): 13 s on 4 vCPUs (AMD EPYC).", "r²SCAN single point, 12 runs: from 8 s (10 atoms, 5×5×5 k-mesh, light settings) to 55 s (20 atoms, 24 k-points, spin-polarised) on 4 vCPUs (Intel Xeon), summing to 3.6 min.", "r²SCAN single point, 6 runs (spin-polarised, light settings): from 14 s (20 atoms, 60 k-points) to 29 s (40 atoms, 32 k-points) on 16 vCPUs (Intel Xeon), summing to 1.9 min.", "r²SCAN relaxation, 2 runs (20 atoms, 5 steps): 32 s (240 k-points) and 35 s (96 k-points) on 16 vCPUs (Intel Xeon).", "r²SCAN relaxation (10 atoms, 6×6×6 k-mesh, 2 steps): 13 s on 4 vCPUs (Intel Xeon).", "r²SCAN single point with band energies (10 atoms, 6×6×6 k-mesh, bands at 51 k-points): 14 s on 4 vCPUs (Intel Xeon).", "r²SCAN single point with density of states (10 atoms, 5×5×5 k-mesh, 10×10×10 k-mesh for the density of states): 20 s on 4 vCPUs (Intel Xeon).", "r²SCAN+SOC single point with density of states (10 atoms, 5×5×5 k-mesh, 10×10×10 k-mesh for the density of states): 14 s on 16 vCPUs (Intel Xeon).", "Together these used 70 vCPU-minutes."]}}